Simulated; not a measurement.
{"formula": "SrCuScTe3", "space_group": "P2_1/m", "property": "refractive index and optical absorption", "method": {"name": "r²SCAN+rVV10 by independent particles, moved to HSE06's gap, without excitons, local fields, phonons or spin–orbit coupling", "program": "dft", "known_error": "In our tests on 54 crystals with direct gaps over 1.2 eV, it missed the refractive index measured below the gap by 3% on average, while Abbe numbers were about a quarter too high, and absorption near the edge was often only half the measured."}, "notes": ["The onsets share the error of HSE06's gap. In our tests on 80 compounds of Cu or Ag, HSE06 missed the measured gap by 0.35 eV on average, and was usually too narrow.", "The remaining notes are on the crystal's structure and ground state.", "r²SCAN+rVV10 puts Cu's and Ag's filled d levels too high, so such a compound's gap is typically 0.6 to 1.1 eV too narrow, and can close."], "caution": "Some of these results are doubtful; see the notes after them.", "values": {"refractive_index_at_long_wavelengths": 2.96, "electronic_permittivity": 8.73, "refractive_index_at_589_nm": 3.75, "refractive_index_at_589_nm_by_polarisation": {"at 37° from a": 3.22, "along b": 3.77, "at 51° from c": 4.2}, "birefringence_at_long_wavelengths": 0.224, "birefringence_at_589_nm": 0.981, "abbe_number": null, "onset_of_direct_absorption_at_1_per_μm_eV": 1.4, "onset_above_band_gap_eV": 0.56, "onset_of_direct_absorption_at_10_per_μm_eV": 2.18, "direct_absorption_at_589_nm_per_μm": 6.8, "efficiency_of_an_ideal_solar_cell_0.5_μm_thick_by_direct_absorption_percent": 16.8}, "structure": {"cell": {"a": 8.758, "b": 4.228, "c": 9.544, "beta": 104.71}, "sites": [["Sr", "2e", 0.1927, 0.25, 0.2511], ["Cu", "2e", 0.0728, 0.25, 0.5781], ["Sc", "2e", 0.6751, 0.25, 0.1606], ["Te", "2e", 0.1039, 0.25, 0.8647], ["Te", "2e", 0.5575, 0.25, 0.8408], ["Te", "2e", 0.7626, 0.25, 0.472]], "relaxed_in": "r²SCAN+rVV10", "starting_structure": "a calculated one from the Alexandria database"}, "ground_state": {"method": "r²SCAN+rVV10", "program": "dft", "energy_above_hull_meV_per_atom": 0, "magnetic_order": "none"}, "notes_on_the_results": {"notes": ["Every transition is moved up by 0.49 eV, which makes the least direct gap 0.84 eV, as in HSE06. That is also its band gap.", "The transition across r²SCAN+rVV10's least direct gap, at Γ, is forbidden or nearly so: its Kane energy 2|p|²/m is under 0.01 eV. The first transition at that point whose mean Kane energy is 1 eV or more lies 1.33 eV higher.", "Direct absorption that is under 1 per μm, but can still matter in a thick piece, begins at the least direct gap of 0.84 eV.", "Some polarisation reaches 1 per μm at 1.24 eV, and at 1.68 eV all of them do, a spread of 0.44 eV. The first polarisation lies along b and the last at 4° from a, 90° apart.", "Up to 8 eV, the mean ε₂, smoothed by 0.1 eV, has peaks of 7.8 at 2.6 eV, 9.5 at 4.3 eV and 10 at 5.2 eV.", "Light of 589 nm lies above the direct gap, so the index there is the real part of a complex one, which we haven't tested and which can change fast with the wavelength. The mean index rises by 0.2242 from 656 to 486 nm, for an Abbe number of 12.3, which doesn't count, since the crystal absorbs at or near those wavelengths.", "Sunlight (AM1.5G) offers 52.4 mA/cm² above the band gap of 0.84 eV, of which a film 500 nm thick on a mirror, with no reflection at its front, absorbs 33.3. With only the radiative loss of a perfect absorber with that gap, a film's efficiency would be 16.8%. That is as uncertain as the absorption near the edge.", "The shift exceeds the gap that it corrects, so the strength of the absorption near the edge is uncertain. If p, d or f levels of Te form a band edge, spin–orbit coupling mixes them, which can brighten a weak or forbidden transition, though not one that parity forbids, and can shrink the spread between polarisations.", "Spin–orbit coupling, which is left out, narrows the least direct gap by 0.16 eV, and may move the onsets by as much. The absorption at 589 nm could then be much stronger."]}, "run_times": {"this_property": ["HSE06 single point with band energies (12 atoms, 48 k-points, bands at 3 k-points): 31 s on 16 vCPUs (AMD EPYC).", "HSE06 single point (12 atoms, 48 k-points): 22 s on 16 vCPUs (AMD EPYC).", "r²SCAN+rVV10 single point with independent-particle optics (12 atoms, 100 k-points, 50-point k-mesh for the optics, 169 bands, k·p interpolation between the k-points): 34 s on 16 vCPUs (AMD EPYC).", "r²SCAN+rVV10 single point with independent-particle optics (12 atoms, 100 k-points, 1 k-point for the optics, 36 empty bands): 24 s on 16 vCPUs (AMD EPYC).", "Together these used 30 vCPU-minutes."]}}